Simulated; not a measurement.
{"fragment": "(CH3)3CNH2", "formula": "C4H11N", "covered_by": "Me-amd*, 4 in the cell, or 2.5 a nm²", "abbreviations": {"Me-amd": "N,N'-dimethylacetamidinate, C4H9N2"}, "face": "Rh(111)", "about": "Part of a network of reactions for the thermal atomic layer deposition of Rh on itself. The slab was cut from the crystal at rev-vdW-DF2's lattice (a = 3.811 Å), and is 6.6 Å thick, with its lowest 50% of atoms held. In rev-vdW-DF2's tests of this slab with Cl, CO and an adatom, a finer k-mesh than the energies' moved an energy of adsorption by up to 0.01 eV (0.6%), a wider cell (where the site was the same) by 0.04 eV (2.1%), and more held layers by 0.06 eV (3.0%), where the percentages are of those energies' mean size. The clean slab has no moment in rev-vdW-DF2, but r²SCAN+rVV10 has a magnetic state that is 3 meV an atom lower, which isn't used.", "method": "Plane-wave PAW DFT in our DFT code. rev-vdW-DF2 made the structures and vibrations, from starts that learned potentials proposed, and r²SCAN+rVV10, optB88-vdW and RPBE are single points on those structures. optB88-vdW is close kin to rev-vdW-DF2, so their agreement shows little. RPBE has no dispersion, so it binds large fragments too weakly, to the slab and to each other. A star marks what is adsorbed. Energies are electronic, with no zero-point energy unless they say so. PET-MAD ran with D3 dispersion. The slab is Rh100, with its lowest 50 atoms held, in a cell of 1.57 nm² by 25 Å, with a dipole correction. Its k-mesh is 2×2 shifted for structures and 3×3 for energies, which are extrapolated from a Gaussian smearing of 0.2 eV. Each energy had a search for lower electronic states. rev-vdW-DF2's also tested for a magnet, and the other methods have spin only where it found one. In a bond or a structure the slab's atoms are marked (s) and the layer's (l), and z is from the slab's highest atom under the layer alone. Atoms count as bonded within 1.22 times the sum of their covalent radii plus 0.1 Å, and hollows of different stacking aren't told apart. Wavenumbers are with the slab held still, so by the reduced mass the stretch of a bond to one of its atoms is too low, by up to about half where that atom is much the lighter. The layer is held still too, so the stretch of a heavy atom's bond to one of its light atoms can be several times too low. The layer's copies are spectators, and whatever the equation names is added to them. Every structure has that same count, which stay whole on the slab but are arranged anew, and its energy is taken against the layer alone, as its own search arranged it, which needn't be the lowest way. What is added can squeeze the spectators into the rest of a small cell, which can cost more than on a wide face at this coverage. Only a metal atom that is added, bare or in a complex, may bond to spectators, and not if one of its ligands is their like. Any other bond to one counts as another species, and so as another step. Whether such a layer would form, or last at a process's temperature, isn't tested here.", "the_layer_alone_in_rev-vdW-DF2": {"copies_by_their_bonds": {"N to 1 Rh (×2)": 4}}, "known_errors": ["Against 9 binding energies of H, O and small molecules on Ru, Rh and Ir, derived from measurements, the mean absolute error was 0.33 eV (29% of the mean size) in rev-vdW-DF2, 0.49 (43%) in r²SCAN+rVV10, 0.33 (29%) in optB88-vdW and 0.29 (25%) in RPBE. In rev-vdW-DF2, all of them were too strong. RPBE's error is mostly that of NH₃ and two alkanes, which it binds too weakly or not at all. In rev-vdW-DF2, 7 differences between them of over 0.2 eV (0.61 on average) were 25% off, and 100% had the right sign. So rev-vdW-DF2 missed our pass mark (0.2 eV and 25%, with differences under 50% off and 85% right in sign). Trends between faces are barely tested. No measured case had a halogen, a precursor or a large ligand, or was on Mo or a compound.", "That check is of clean faces. Among spectators only two values were checked, water's binding among O on Ru and CO's barrier to burning among O on Rh (with 0.44 of a layer, against the measured 0.5), and the mean absolute error was 0.18 eV (20% of the mean size) in rev-vdW-DF2, 0.33 (37%) in r²SCAN+rVV10, 0.18 (21%) in optB88-vdW and 0.27 (30%) in RPBE. These are too few for a pass.", "A lower arrangement may exist. A fragment that is no step's reactant has seldom had such a start.", "Of 161 random states and tops on covered faces, a search twice as long from another seed found one lower by over 0.1 eV for 29 (18%), by 1.12 eV at most, and only a higher one for 25. It found one for 1 of the 2 that had none.", "In 14 random cases with no spin in the narrower cells, VASP's r²SCAN+rVV10 gave the saddles' heights over their two ends within 0.008 eV of this program's on average (1.0% of their mean size), and 0.04 eV at worst."], "search": "The learned potential PET-MAD relaxed 69 starts, and then 32 changes to the lowest. Another learned potential relaxed the lowest again. DFT relaxed 3 of the proposed structures.", "reaction": "(CH3)3CNH2(g) → (CH3)3CNH2*", "its_energy_eV": {"covered": {"rev-vdW-DF2": -1.07, "r²SCAN+rVV10": -1.35, "optB88-vdW": -1.24, "RPBE": 1.06, "range": "2.41 eV, 204% of their mean size (0.28 eV without RPBE)", "signs": "differ, but only by RPBE's"}, "clean": {"rev-vdW-DF2": -1.44, "r²SCAN+rVV10": -1.67, "optB88-vdW": -1.51, "RPBE": -0.32}}, "rise_from_the_clean_face_eV": {"rev-vdW-DF2": 0.37, "r²SCAN+rVV10": 0.31, "optB88-vdW": 0.27, "RPBE": 1.37, "range": "1.10 eV, 190% of their mean size (0.10 eV without RPBE)", "signs": "agree"}, "in_rev-vdW-DF2": {"bonded": "N to 1 Rh", "bonded_on_the_clean_face": "N to 1 Rh", "bonds_to_the_slab_Å": {"N14–Rh(s)": [2.16]}, "own_bonds_Å": {"C1–C5": 1.52, "C5–C6": 1.54, "C5–C10": 1.52, "C5–N14": 1.49}, "bader_charge_e": 0.13, "bader_charges_e": {"C1": 0.0, "C5": 0.34, "C6": 0.01, "C10": 0.0, "N14": -0.97}, "work_function_eV": {"the_layer_alone": 3.09, "with_it": 2.93}, "wavenumbers_cm-1": "65 96 106 139 145 211 248 288 297 343 370 432 440 538 641 753 878 918 924 935 998 1011 1097 1135 1179 1236 1316 1338 1349 1369 1407 1411 1416 1429 1445 1450 1569 2861 2865 2923 2956 2969 2989 2993 3001 3019 3160 3331", "to_the_nearest_spectators_Å": ["H15–N(l) 1.91", "H13–H(l) 2.29", "H12–H(l) 2.36"], "structure_Å": "C1 0.00 0.00 3.19; H2 0.79 0.76 3.21; H3 -0.57 0.13 2.24; H4 -0.68 0.17 4.04; C5 0.61 -1.39 3.27; C6 1.39 -1.53 4.59; H7 2.21 -0.79 4.64; H8 0.73 -1.37 5.45; H9 1.83 -2.54 4.67; C10 -0.43 -2.49 3.17; H11 -1.06 -2.37 2.26; H12 -1.08 -2.50 4.06; H13 0.07 -3.48 3.09; N14 1.59 -1.55 2.15; H15 2.05 -2.47 2.26; H16 2.33 -0.85 2.25; Rh(s) 1.45 -1.64 -0.01; N(l) 3.21 -3.98 2.05; H(l) -1.34 -5.17 3.70; H(l) -2.71 -0.91 3.44"}, "notes": ["Some of the clean face's values are from a cell of another width."], "run_times": ["a search for a fragment's layers with the learned potential PET-MAD (220 atoms): 6,507 s on 16 vCPUs (AMD EPYC).", "anneals by molecular dynamics, and relaxations with a learned potential, and not DFT (160 atoms): 91 s on one shared H100.", "relaxations with a learned potential, and not DFT, 2 runs (160 to 176 atoms): 2 s each on one shared H100.", "rev-vdW-DF2 relaxation of a slab in our DFT code, 7 runs (160 to 176 atoms): 304 to 1,405 s each on 16 vCPUs (AMD EPYC, Intel Xeon).", "rev-vdW-DF2 single point on a slab in our DFT code, with a search for lower electronic states, 3 runs (160 to 176 atoms): 145 to 3,625 s each on 16 vCPUs (AMD EPYC, Intel Xeon).", "a search for a fragment's poses with the learned potential PET-MAD (116 atoms): 995 s on 16 vCPUs (Intel Xeon).", "a search for a fragment's poses among spectators with the learned potential PET-MAD (176 atoms): 1,168 s on 16 vCPUs (Intel Xeon).", "r²SCAN+rVV10 single point on a slab in our DFT code, with a search for lower electronic states, 2 runs (160 to 176 atoms): 426 to 482 s each on 16 vCPUs (AMD EPYC).", "optB88-vdW single point on a slab in our DFT code, with a search for lower electronic states, 2 runs (160 to 176 atoms): 123 to 146 s each on 16 vCPUs (AMD EPYC).", "RPBE single point on a slab in our DFT code, with a search for lower electronic states, 2 runs (160 to 176 atoms): 96 to 175 s each on 16 vCPUs (AMD EPYC).", "rev-vdW-DF2 force constants of an adsorbate by finite differences in our DFT code, 3 runs (176 atoms): 1,110 to 1,306 s each on 16 vCPUs (AMD EPYC)."]}